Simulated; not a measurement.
{"formula": "LiPbWF8", "space_group": "I-4", "property": "magnetocrystalline anisotropy and orbital moments", "method": {"name": "r²SCAN with spin–orbit coupling", "program": "dft", "known_error": "Our tests hardly cover such a crystal, and so don't give its error."}, "notes": ["These values belong to the calculated collinear order, which may well not be the real one, and another order would have others.", "With 4d and 5d ions we have set three insulators against measurements, whose sizes are uncertain by a factor of two or three. For SrRu₂O₆ and NaOsO₃ r²SCAN gave the measured easy axis, but a smaller size, by up to about five times, or fifteen with canting left out. For (NH₄)₂ReF₆, with rubidium standing in for its ammonium, it gave about twice the size that a powder's susceptibility suggests, and the other sign.", "The finest k-mesh has 245 points, with a smearing of 0.05 eV.", "The anisotropy is for 0 K, and includes the dipolar energy.", "The remaining notes are on the crystal's structure and ground state.", "The gap in r²SCAN+U may be too narrow, but a U on Mo or W can also open a gap in a crystal that is really a metal.", "The magnetic orders were compared without spin–orbit coupling, which is strong on W, and can change which is lowest.", "r²SCAN+U can choose the wrong magnetic order, or give one to a crystal that really has none.", "A U can give moments to a compound with one d electron that really has none, as it does the metal SrVO₃, and VO₂, whose ions really pair."], "caution": "Some of these results are doubtful; see the notes after them.", "values": {"spin_magnetisation_T": 0.08}, "structure": {"cell": {"a": 5.104, "c": 11.41}, "sites": [["Li", "2a", 0, 0, 0], ["Pb", "2c", 0, 0.5, 0.25], ["W", "2b", 0, 0, 0.5], ["F", "8g", 0.132, 0.1955, 0.6375], ["F", "8g", 0.1906, 0.7124, 0.0607]], "relaxed_in": "r²SCAN+U (U = 3 eV on W)", "starting_structure": "a calculated one, made by putting other elements into a structure from the Materials Project or the Crystallography Open Database and relaxing it with the learned potential PET-OMat"}, "ground_state": {"method": "r²SCAN+U", "program": "dft", "energy_above_hull_meV_per_atom": 21, "magnetic_order": "ferromagnetic", "kind_of_order_is_decided_in_this_method": false}, "notes_on_the_results": {"notes": ["These values may be far off, even in sign, since it is an insulator whose W has 1 of one spin's d orbitals, and none of the other's, over 80% full.", "The anisotropy is from self-consistent runs with spin–orbit coupling, since second variation fails for it. In r²SCAN, without the coupling, the spin moments within atomic spheres are W 0.49 μB. This calculation leaves out the U, so its moments and gap differ from the ground state's. Without spin–orbit coupling, and on a rough k-mesh, the gap is about 1.8 eV. With the coupling, the narrowest in the self-consistent runs is 1.57 eV.", "The spins come out lying in the plane at right angles to c. Along c they cost 0.73 meV per magnetic atom more, so K = −0.79 MJ/m³.", "No orbital moments are given, since they come from second variation, which fails for this crystal.", "The anisotropy field 2|K|/M would be 25.2 T, but no field, magnetic hardness or energy product is given as a value where μ₀M is under 0.2 T.", "The remaining notes are on the crystal's structure and ground state.", "The magnetic order is undecided, since the lowest states are too close to rank with confidence.", "The gap depends on the order: in r²SCAN+U and on the same k-points, another state, with opposed spins and no net moment, has a gap that is 0.17 eV wider."]}, "run_times": {"this_property": ["r²SCAN single point with force-theorem magnetic anisotropy, stopped by an error (11 atoms, 75 k-points, spin-polarised): 11 s on 16 vCPUs (Intel Xeon).", "r²SCAN single point (11 atoms, 75 k-points, spin-polarised): 23 s on 4 vCPUs (Intel Xeon).", "pymatgen, Ewald sums of magnetic dipoles: 1 s on 4 vCPUs (AMD EPYC).", "r²SCAN+SOC single point, 3 runs (11 atoms, 75 k-points): 84 s to 3.0 min each on 4 vCPUs (Intel Xeon), summing to 6.5 min.", "r²SCAN+SOC single point, 3 runs (11 atoms, 245 k-points): 80 s to 2.6 min each on 16 vCPUs (Intel Xeon), summing to 5.8 min.", "Together these used 2.1 vCPU-hours."]}}